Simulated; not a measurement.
{"formula": "CsBi3Se5", "space_group": "Pnma", "property": "relaxed structure and ground state", "method": {"name": "r²SCAN", "program": "VASP 6.6.1", "in_general": "The crystal is relaxed with density functional theory in VASP, a plane-wave PAW code, using r²SCAN, a meta-GGA functional, with spin. DFT starts from a learned potential's guess (PET-MAD or PET-OMat) where that lies near the starting structure, and from the starting structure too where the guess goes far. A few collinear magnetic orders are tried wherever a moment survives, and the relaxation keeps the starting symmetry unless such an order lowers it. All this is at 0 K, for perfectly ordered crystals, without zero-point energy, spin–orbit coupling, a Hubbard U or long-range dispersion forces. VASP gives the energies, forces and stresses, and our own optimiser moves the atoms and the cell, with the stress corrected for the finite cutoff.", "caveats": ["Spin–orbit coupling, which is left out, may narrow or close this gap. In our tests on 266 insulators with bismuth, pooled over methods from PBE and r²SCAN to hybrids and G₀W₀, it took 0.45 eV off the gap in the median, and up to 1.7."]}, "structure": {"cell": {"a": 22.979, "b": 4.183, "c": 12.488}, "sites": [["Cs", "4c", 0.2128, 0.25, 0.0103], ["Bi", "4c", 0.024, 0.25, 0.1362], ["Bi", "4c", 0.1218, 0.25, 0.6951], ["Bi", "4c", 0.4263, 0.25, 0.9068], ["Se", "4c", 0.0618, 0.25, 0.9156], ["Se", "4c", 0.1536, 0.25, 0.4732], ["Se", "4c", 0.3039, 0.25, 0.2515], ["Se", "4c", 0.3899, 0.25, 0.6944], ["Se", "4c", 0.4813, 0.25, 0.1393]], "relaxed_in": "r²SCAN", "starting_structure": "a measured one from the Crystallography Open Database", "before_relaxation": {"space_group": "Pnma", "cell": {"a": 22.74, "b": 4.171, "c": 12.472}, "sites": [["Cs", "4c", 0.212, 0.25, 0.0115], ["Bi", "4c", 0.0238, 0.25, 0.1366], ["Bi", "4c", 0.1237, 0.25, 0.6937], ["Bi", "4c", 0.4255, 0.25, 0.9062], ["Se", "4c", 0.0633, 0.25, 0.9154], ["Se", "4c", 0.1561, 0.25, 0.4714], ["Se", "4c", 0.3011, 0.25, 0.2526], ["Se", "4c", 0.388, 0.25, 0.6942], ["Se", "4c", 0.4808, 0.25, 0.139]]}}, "values": {"volume_Å3_per_atom": 33.35, "density_g_per_cm3": 6.39, "formation_energy_eV_per_atom": -0.674, "cohesive_energy_eV_per_atom": 2.91, "band_gap_eV": 1.26, "least_direct_gap_eV": 1.4, "magnetic_order": "none"}, "measured": ["Measured at an unlisted temperature: a = 22.740 Å, b = 4.171 Å and c = 12.472 Å (Kim et al., Chemical Communications, 2006; COD 7100873). The relaxed volume is 1.5% larger. In the measured cell, the relaxed fractional coordinates put every atom within 0.07 Å of its measured place."], "notes_on_the_results": {"notes": ["Relaxed CsBi₃Se₅: space group Pnma, 36 atoms in the primitive cell, 33.35 Å³ per atom, 6.39 g/cm³", "Neighbours: Cs has 8 Se at 3.67 to 3.90 Å. Bi1 and Bi3 have 6 Se at 2.78 to 3.17 Å [BiSe₆ octahedron, uneven bonds, angles 84 to 95°]. Bi2 has 6 Se at 2.79 to 3.24 Å [BiSe₆ octahedron, uneven bonds, angles 81 to 97°]. Se1 has 4 Bi (1 at 2.89, 2 at 2.95 and 1 at 3.08 Å) and 1 Cs at 3.67 Å. Se2 and Se4 have 3 Bi at 2.78 to 2.97 Å and 2 Cs at 3.74 to 3.90 Å. Se3 has 2 Bi at 2.79 Å (97° apart) and 3 Cs (1 at 3.67 and 2 at 3.87 Å). Se5 has 6 Bi at 2.97 to 3.24 Å.", "Formation energy: −0.674 eV per atom, from bcc Cs (space group Im-3m), rhombohedral Bi (space group R-3m) and trigonal Se (space group P3_121).", "Magnetism: no moments survive from a start with parallel spins.", "Band gap (r²SCAN): 1.26 eV, indirect, from a point near k = (0, 0.17, 0.22) to the zone-boundary point k = (0, 0, 0.5). At their nearest, the two edges' k-points lie 0.29 Å⁻¹ apart. The least direct gap is 1.40 eV, at a point near k = (0.24, 0.01, 0.48). Spin–orbit coupling, which is left out, may narrow or close this gap. In our tests on 266 insulators with bismuth, pooled over methods from PBE and r²SCAN to hybrids and G₀W₀, it took 0.45 eV off the gap in the median, and up to 1.7. Here k is in the reciprocal axes of the conventional cell."]}, "run_times": {"this_calculation": ["The learned potential PET-MAD, first guess at the structure, which DFT may not use (36 atoms): 13 s on 4 vCPUs (AMD EPYC).", "VASP, r²SCAN single point, 2 runs (36 atoms): 8.5 min (6 k-points, spin-polarised, light settings) and 13 min (20 k-points) on 16 vCPUs.", "The learned potential PET-OMat, finite-difference Hessian to precondition DFT's relaxation (36 atoms): 13 s on 4 vCPUs (AMD EPYC).", "VASP, r²SCAN relaxation (36 atoms, 6 k-points, 3 steps): 10 min on 16 vCPUs (AMD EPYC).", "VASP, r²SCAN single point with band energies (36 atoms, 10 k-points, bands at 108 k-points): 81 min on 16 vCPUs (Intel Xeon).", "Together these used 30 vCPU-hours."]}}